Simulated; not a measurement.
{"formula": "Ni2(SO4)3", "space_group": "C2/c", "property": "band gap", "method": {"name": "HSE06, without phonons or spin–orbit coupling", "program": "dft", "known_error": "In our tests on 44 magnetic insulators of 3d metals, HSE06 missed the measured gap, mostly an edge of absorption, by 0.7 eV on average, and was usually too wide."}, "notes": ["Whether the gap is direct is judged in the zone of the magnetic cell, which is twice as large as the crystal's primitive cell and folds its bands.", "HSE06 can hold up moments and open a false gap in a compound that is really a metal, as many with one d electron or a mixed valence are.", "The remaining notes are on the crystal's structure and ground state.", "r²SCAN+U can choose the wrong magnetic order, or give one to a crystal that really has none."], "caution": "The crystal's structure or ground state is in some doubt; see the notes after the results.", "values": {"band_gap_eV": 0.35, "gap_type": "direct", "least_direct_gap_eV": 0.35, "sizes_of_the_largest_moments_within_atomic_spheres_μB": {"Ni": 1.78, "O": 0.34}}, "structure": {"cell": {"a": 12.676, "b": 7.915, "c": 8.786, "beta": 114.26}, "sites": [["Ni", "8f", 0.1265, 0.2514, 0.0183], ["S", "4e", 0, 0.0758, 0.25], ["S", "8f", 0.1465, 0.3665, 0.6716], ["O", "8f", 0.0217, 0.3711, 0.6191], ["O", "8f", 0.0744, 0.182, 0.1989], ["O", "8f", 0.0731, 0.0346, 0.8895], ["O", "8f", 0.1913, 0.4688, 0.1471], ["O", "8f", 0.1803, 0.2417, 0.5769], ["O", "8f", 0.2026, 0.3296, 0.8558]], "relaxed_in": "r²SCAN+U (U = 2.4 eV on Ni)", "starting_structure": "a calculated one from the Materials Project"}, "ground_state": {"method": "r²SCAN+U", "program": "dft", "energy_above_hull_meV_per_atom": 127, "band_gap_eV": 0.0, "magnetic_order": "antiferromagnetic", "kind_of_order_is_decided_in_this_method": false}, "notes_on_the_results": {"notes": ["The remaining notes are on the crystal's structure and ground state.", "The crystal's relaxation moved far from the starting structure.", "Another structure of this formula, one from the Materials Project in space group R-3, lies 47 meV per atom below the crystal.", "The magnetic order is undecided, since the lowest states are too close to rank with confidence.", "The crystal comes out as a metal with its U, which suits insulators: a U favours moments, and an order of charges or orbitals that would open a gap can be missed."]}, "run_times": {"this_property": ["HSE06 single point with band energies, 3 runs (68 atoms, 8 k-points, bands at 5 k-points, spin-polarised): 3.0 to 4.3 min each on 32 vCPUs (Intel Xeon), summing to 11 min.", "PBEsol+U single point, 2 runs (68 atoms, 4 k-points, spin-polarised): 30 to 33 s each on 4 vCPUs (AMD EPYC).", "PBEsol+U search for the lowest filling of the orbitals (68 atoms, 4 k-points, spin-polarised, light settings): 99 s on 4 vCPUs (Intel Xeon).", "Together these used 6.0 vCPU-hours."]}}